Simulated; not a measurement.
{"formula": "TaON", "space_group": "P2_1/c", "property": "point defect", "of": {"defect": "S on N's site"}, "method": {"name": "r²SCAN supercell at one k-point, searched from several starting structures in PBEsol, relaxed in VASP, given its energies by single points in our DFT code, corrected for its size, and set against HSE06's band edges, with VASP's changes of energy in a larger supercell of 192 atoms", "program": "VASP 6.6.1 for the supercells' structures, with our DFT code for their energies, our DFT code for the band edges and the permittivity, and pydefect 0.10.1 for the correction", "known_error": "Twenty donors' levels were 0.15 eV from measured ones on average, but the seven deeper than 0.1 eV were 0.4 off and the worst 1.4; formation energies were 0.5 eV off for Schottky and Frenkel pairs, nearly all in halides, and a like calculation of neutral oxygen vacancies was 0.8 eV off; those tests had no larger supercell. All those tests but the oxygen vacancies' had VASP's energies for the supercells, and not our DFT code's. The cells weren't relaxed again in our DFT code, which would usually change the energies only slightly."}, "notes": ["Charges from +1 to −1 were calculated, in a supercell of 96 atoms whose images lie 10.4 Å apart. There, at one mean-value k-point, away from Γ, VASP relaxed 14 defect structures with PBEsol, and then, with r²SCAN, the best at each charge that the defect held. A relaxation stops, often at its first step in the second functional, once it is predicted to gain under 4 meV more in the first or 8 meV in the second, and that gain is counted. One that runs out of steps may have up to 50 meV left. The size correction (after Kumagai and Oba) uses a static permittivity of 19 to 33 by axis.", "N₂ and O₂ are taken as no richer than at 1000 K and 1 bar, and all else is at 0 K.", "Only the nearest neighbours are listed, so longer bonds may be left out. In such a compound of Ta, HSE06's gap may be too wide as well as too narrow, and the levels' depths err with it. The edges' error also passes into the formation energies of charged states, and of those with a shallow or localised carrier.", "The remaining notes are on the crystal's structure and ground state.", "The gap in r²SCAN is typically 20 to 30% too narrow, by our tests."], "caution": "Some of these results are doubtful; see the notes after them.", "values": {"host_band_gap_eV": 3.12, "stable_charges": [1, 0], "further_charges_may_be_stable": true, "transition_levels": [{"charges": "+1/0", "above_valence_band_eV": null, "below_conduction_band_eV": null}], "formation_energy_with_fermi_level_at_valence_band_top_eV": {"+1": 0.63, "0": null}, "formation_energy_with_fermi_level_in_mid_gap_eV": 2.19, "growth_for_these_energies": {"favours_the_defect": "most", "chemical_potentials_from_elements_at_0_K_eV": {"S": -1.03, "N": -1.26}, "in_equilibrium_with": ["solid Ta₂O₅ (structure by analogy)", "solid Ta₃S₅ (structure by analogy)"]}, "unpaired_electrons": {"+1": 0, "0": 1}}, "structure": {"cell": {"a": 4.972, "b": 5.035, "c": 5.186, "beta": 99.64}, "sites": [["Ta", "4e", 0.207, 0.0453, 0.2839], ["O", "4e", 0.4378, 0.1742, 0.653], ["N", "4e", 0.0557, 0.744, 0.5211]], "relaxed_in": "r²SCAN", "starting_structure": "a measured one from the Crystallography Open Database"}, "ground_state": {"method": "r²SCAN", "program": "our DFT code", "energy_above_hull_meV_per_atom": 0, "magnetic_order": "none"}, "notes_on_the_results": {"notes": ["Aligned by the mean electrostatic potential, HSE06's valence-band top lies 0.54 eV below r²SCAN's, and its conduction-band bottom 0.26 eV above r²SCAN's, whose gap is 2.33 eV with the supercell's settings. These values leave out spin–orbit coupling, which hardly changes the ground state's gap. Unless it is said below, a deep level stays put while those edges move, so its depth changes by that edge's shift.", "The formation energies and levels are from single points in our DFT code with r²SCAN, at the same k-point, on the structures that VASP relaxed: the perfect cell's and the defect's at a charge of +1, and also as the trapped electron distorts it. The elements' energies are our DFT code's too, as the chemical potentials are. The structures, the spins, the orbitals that decide which states count and the changes in the larger supercell are VASP's. So are r²SCAN's own gap and band edges above.", "With r²SCAN, VASP also relaxed the states that are stable or nearly so in a larger supercell, of 192 atoms whose images lie 13.1 Å apart, and corrected them likewise. That changed their energies by 0.00 eV at +1 and −0.02 eV at 0 with the electron trapped. The results include those changes, while the structures and any other state's energy are the first cell's. Counting from the valence-band top, the first cell alone gave (+1/0) at 3.02 eV. Not all of that is settled.", "It isn't known whether the defect can turn negative.", "At a charge of +1, it has 4 Ta at 2.29 to 2.39 Å, 4 N at 2.58 to 2.70 Å and 3 O at 2.67 to 2.71 Å, where N had 4 Ta at 2.05 to 2.17 Å, 3 O at 2.50 to 2.84 Å and 4 N at 2.52 to 2.64 Å. At a charge of 0 the defect has the localised electron. 27% of its orbital is on one Ta, with 22% in all on two more Ta nearby. The first Ta's 3 bonds to O, of 1.95 to 2.13 Å, change by between −0.01 and +0.07 Å, its 3 bonds to N, of 2.01 to 2.23 Å, change by between −0.01 and +0.03 Å, and its bond to S, of 2.29 Å, hardly changes.", "At a charge of −1 the extra electrons spread widely from each of the search's usual starting structures that settled in PBEsol, whose conduction band lies too low. So four distorted starting structures were relaxed again at a k-point where that band lies 0.30 eV higher. None gave a settled structure with those electrons localised in the gap. A DX centre isn't ruled out.", "These further numbers aren't settled. The distortion that traps the electron costs 0.44 eV, so that its light would peak at 2.56 eV.", "At a charge of 0 the electron is loosely trapped. In our tests such ones came out up to 1.1 eV deeper than in HSE06, so that charge's energy and levels aren't settled.", "These numbers aren't settled, and are only for information. With the Fermi level at the valence-band top, the formation energy came out at 3.64 eV at a charge of 0. A localised carrier's energy is from an orbital of the distorted cell without it, and moves with its band edge from r²SCAN to HSE06. Counted from the valence-band top, the runs put the level (+1/0) at 3.00 eV.", "The remaining notes are on the crystal's structure and ground state.", "Only estimates put some other structures of this formula higher, so one may still be lower. They rest partly on a stored DFT result in ABINIT's r²SCAN, shifted by a fit to the scale of our DFT code's r²SCAN, and partly on a structure that a learned potential relaxed, and DFT didn't."]}, "run_times": {"this_property": ["Our DFT code, r²SCAN single point, 4 runs: from 8 s (12 atoms, 80 k-points) to 89 s (96 atoms, 1 k-point) on 4 vCPUs, summing to 2.7 min.", "Our DFT code, HSE06 single point with band energies (12 atoms, 80 k-points, bands at 5 k-points): 49 s on 16 vCPUs (AMD EPYC).", "Our DFT code, r²SCAN single point with band energies, 2 runs (12 atoms, 160 k-points): 14 s (bands at 4 k-points) and 15 s (bands at 18 k-points) on 4 vCPUs.", "Our DFT code, r²SCAN DFPT Γ-point phonons, permittivity and Born charges with their ground state (12 atoms, 120 k-points, further k-points of its own for the field's response): 18 s on 16 vCPUs (AMD EPYC).", "pydefect, finite-size charge corrections, 22 runs: 2 to 4 s each on 4 vCPUs (AMD EPYC), summing to 58 s.", "Its runs, timed or not, include those on the perfect crystal, and any on an element, but not those behind its hull of competing phases."]}}